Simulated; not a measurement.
{"material": "YZn₃ on O-terminated diamond(001)", "family": "contacts to diamond", "design": {"semiconductor": "diamond", "face": "(001)", "contact": "YZn3", "termination": "O"}, "name": "YZn₃ on O-terminated diamond(001)", "semiconductor": "diamond", "semiconductor_face": "(001)", "contact": "YZn3", "contact_structure": "relaxed from COD 2106397", "contact_space_group": "Pnma", "spin": "none, so any magnetic order is left out", "terminating_element": "O", "segregated_element": null, "method": "Periodic cells of alternating semiconductor and contact, each with two interfaces and its own orientation of the contact, which takes the strain. The learned potential PET-MAD chose each cell's endings and arrangement. Our DFT code then relaxed all but the semiconductor's middle in r²SCAN (PAW, 480 eV). A barrier joins r²SCAN's Fermi level to the bulk's HSE06 band edges through the electrostatic potential in that middle, with spin–orbit coupling in the valence edge. It and the interface energy are means of the cell's two interfaces. The interface energy is against the bulk semiconductor and the strained contact, whose strain energy is the learned potential's, at the chemical potentials given, which are in the middle of any range that is left free, and against the pure element for any added atoms. That with no reservoir has each cell at the potentials that favour it least, of those that the two crystals allow. A relaxation has settled once its forces are under 0.12 eV/Å and the next step promises under 0.03 eV, or once they are under 0.35 eV/Å and two steps have gained under 0.03 eV.", "check_against_measurements": {"summary": "This method failed its comparison with measurements on such contacts. Against published hole barriers of 38 contacts on bare or terminated diamond, it was 0.62 eV off (root mean square), and 0.31 eV too high on average. The difference between two contacts or terminations was 0.66 eV off, which ties with the 0.67 eV of predicting none. Compounds and interface energies are unchecked. That comparison came before terminated faces were made to keep their order, and a rerun of most of those cases was no better. The calculated gap is 5.30 eV, against a measured 5.47 (as quoted by Baumann and Nemanich, Journal of Applied Physics 83, 2072, 1998). So these values are this method's, and aren't known to be a real contact's.", "properties": {}}, "notes": ["with one cell, the barrier is that of the arrangement found, and another search could give a different one", "the interface energy includes the added atoms' binding, against their own gas or crystal, so it can be negative", "every interface is clean and at 0 K; the search lets the outer 3 to 4 Å of each crystal mix, which for a reactive metal can take up most or all of the contact, as that may be only 11 Å thick", "the search is short and can miss the lowest arrangement, and the barriers have no image lowering or band bending", "the k-mesh is shifted to leave out the zone's centre, so states at a band's very edge aren't sampled; a negative barrier means that the Fermi level lies in the band, and its size is rough", "VASP supplied the band edges' small steps from the k-mesh to the true extrema, and the spin–orbit shift", "each face has one terminating atom for each of its outer atoms, and the search favoured arrangements that keep that layer on it under the contact"], "electron_barrier_eV": 3.08, "hole_barrier_eV": 2.22, "hse06_band_gap_eV": 5.3, "interface_energy_J_per_m2": -3.09, "interface_energy_with_no_reservoir_J_per_m2": -2.89, "values_are": "means over the cells", "cells_without_a_result": 0, "barrier_standard_error_eV": 0.52, "barrier_standard_error_is": "from the 0.52 eV by which such a contact's cells usually scatter", "chemical_potentials_against_the_elements_eV": {"C": 0.0, "Y": -0.83, "Zn": -0.28}, "cells": [{"contact_face": "(001)", "contact_strains_percent": [5.1, -5.9], "area_angstrom2": 57.1, "formula": "C207O18Y16Zn43", "electron_barrier_eV": 3.08, "hole_barrier_eV": 2.22, "interface_energy_J_per_m2": -3.09, "k_mesh": [4, 4, 1], "largest_force_eV_per_angstrom": 0.298, "relaxation_settled": true, "thickest_mixed_layer_angstrom": 0.0, "contact_atoms": 59, "contact_atoms_over_3.6_angstrom_from_the_semiconductors": 50, "structure_from_the_learned_potential": {"lattice_angstrom": [[-7.553, 0.0, 0.0], [-2.518, -7.553, 0.0], [2.511, 2.124, 42.758]], "species": ["Zn", "Zn", "Zn", "Zn", "Y", "Zn", "Zn", "Y", "Y", "Zn", "Zn", "Y", "O", "O", "O", "O", "O", "O", "O", "O", "O", "C", "C", "C", "C", "C", "C", "C", "C", "C", "C", "C", "C", "C", "C", "C", "C", "C", "C", "C", "C", "C", "C", "C", "C", "C", "C", "C", "C", "C", "C", "C", "C", "C", "C", "C", "C", "C", "C", "C", "C", "C", "C", "C", "C", "C", "C", "C", "C", "C", "C", "C", "C", "C", "C", "C", "C", "C", "C", "C", "C", "C", "C", "C", "C", "C", "C", "C", "C", "C", "C", "C", "C", "C", "C", "C", "C", "C", "C", "C", "C", "C", "C", "C", "C", "C", "C", "C", "C", "C", "C", "C", "C", "C", "C", "C", "C", "C", "C", "C", "C", "C", "C", "C", "C", "C", "C", "C", "C", "C", "C", "C", "C", "C", "C", "C", "C", "C", "C", "C", "C", "C", "C", "C", "C", "C", "C", "C", "C", "C", "C", "C", "C", "C", "C", "C", "C", "C", "C", "C", "C", "C", "C", "C", "C", "C", "C", "C", "C", "C", "C", "C", "C", "C", "C", "C", "C", "C", "C", "C", "C", "C", "C", "C", "C", "C", "C", "C", "C", "C", "C", "C", "C", "C", "C", "C", "C", "C", "C", "C", "C", "C", "C", "C", "C", "C", "C", "C", "C", "C", "C", "C", "C", "C", "C", "C", "C", "C", "C", "C", "C", "C", "C", "C", "C", "C", "C", "C", "O", "O", "O", "O", "O", "O", "O", "O", "O", "Zn", "Y", "Zn", "Y", "Zn", "Zn", "Zn", "Zn", "Zn", "Y", "Y", "Zn", "Zn", "Zn", "Zn", "Zn", "Zn", "Zn", "Zn", "Zn", "Y", "Y", "Zn", "Y", "Y", "Zn", "Zn", "Zn", "Zn", "Zn", "Zn", "Zn", "Zn", "Zn", "Zn", "Zn", "Zn", "Y", "Y", "Y", "Y", "Zn", "Zn", "Zn", "Zn", "Zn", "Zn"], "cartesian_positions_angstrom": [[-3.484, -6.651, -15.3], [-5.973, -2.85, -15.173], [-5.694, -5.508, -14.529], [-6.257, -0.199, -14.551], [-3.447, -0.963, -14.551], [-3.765, -3.945, -14.515], [-0.659, -1.782, -14.481], [-8.509, -4.77, -14.448], [-3.599, -6.982, -12.271], [-6.542, -5.771, -12.248], [-1.444, -2.458, -12.183], [-5.752, -2.002, -11.887], [-2.538, -1.087, -11.16], [-7.444, -0.887, -11.136], [-5.022, -3.886, -11.012], [-5.112, -6.212, -10.97], [-2.578, -3.524, -10.963], [-7.487, -3.137, -10.929], [-2.445, -6.013, -10.848], [-7.557, -7.504, -10.533], [-7.559, -5.276, -10.526], [-7.536, -3.931, -9.885], [-2.532, -0.789, -9.787], [-5.028, -3.739, -9.78], [-2.519, -3.748, -9.774], [-7.527, -0.717, -9.754], [-5.048, -1.181, -9.749], [-5.07, -6.703, -9.697], [-7.573, -6.381, -9.668], [-2.502, -6.638, -9.648], [-8.799, -3.815, -8.974], [-6.295, -3.795, -8.956], [-1.254, -1.141, -8.959], [-3.777, -3.778, -8.948], [-3.788, -1.202, -8.918], [-6.297, -1.177, -8.899], [-3.787, -6.374, -8.851], [-6.301, -6.37, -8.837], [-8.818, -6.351, -8.806], [-1.251, -2.488, -8.1], [-6.32, -2.492, -8.06], [-3.762, -2.488, -8.051], [-3.787, -5.062, -8.038], [-6.281, -5.06, -8.024], [-8.817, -5.049, -8.015], [-3.8, -0.018, -7.925], [-1.269, -0.005, -7.917], [-6.274, -0.007, -7.909], [-7.561, -2.513, -7.159], [-2.513, -2.516, -7.164], [-5.041, -2.523, -7.154], [-2.518, -5.039, -7.133], [-5.035, -5.036, -7.134], [-7.552, -5.034, -7.126], [-2.527, -0.006, -7.062], [0.002, -0.004, -7.063], [-5.036, -0.016, -7.046], [-2.517, -3.779, -6.254], [-5.035, -3.781, -6.245], [-7.556, -3.773, -6.25], [-7.564, -1.269, -6.222], [-2.521, -1.274, -6.228], [-5.039, -1.283, -6.213], [-7.546, -6.288, -6.206], [-5.035, -6.283, -6.213], [-2.521, -6.29, -6.21], [-3.773, -3.768, -5.348], [-8.816, -3.775, -5.352], [-6.297, -3.77, -5.35], [-1.268, -1.27, -5.334], [-3.78, -1.276, -5.336], [-3.78, -6.289, -5.328], [-8.808, -6.289, -5.332], [-6.301, -1.272, -5.336], [-6.291, -6.289, -5.323], [-1.26, -0.002, -4.445], [-3.776, -5.032, -4.45], [-3.776, -2.518, -4.447], [-1.258, -2.52, -4.448], [-3.774, -0.007, -4.446], [-8.814, -5.036, -4.451], [-6.294, -0.004, -4.45], [-6.292, -5.032, -4.45], [-6.297, -2.518, -4.45], [-2.518, -5.036, -3.561], [-2.518, -2.518, -3.561], [-7.553, -5.036, -3.561], [-7.553, -2.518, -3.561], [-7.553, 0.0, -3.561], [-5.036, -5.036, -3.561], [-5.036, -2.518, -3.561], [-5.036, 0.0, -3.561], [-2.518, 0.0, -3.561], [-2.518, -3.777, -2.67], [-2.518, -1.259, -2.67], [-7.553, -3.777, -2.67], [-7.553, -1.259, -2.67], [-2.518, -6.294, -2.67], [-5.036, -3.777, -2.67], [-5.036, -1.259, -2.67], [-7.553, -6.294, -2.67], [-5.036, -6.294, -2.67], [-8.812, -6.294, -1.78], [-1.259, -3.777, -1.78], [-6.294, -6.294, -1.78], [-6.294, -3.777, -1.78], [-6.294, -1.259, -1.78], [-3.777, -6.294, -1.78], [-3.777, -3.777, -1.78], [-3.777, -1.259, -1.78], [-1.259, -1.259, -1.78], [-8.812, -5.036, -0.89], [-1.259, -2.518, -0.89], [-6.294, -5.036, -0.89], [-6.294, -2.518, -0.89], [-6.294, 0.0, -0.89], [-3.777, -5.036, -0.89], [-3.777, -2.518, -0.89], [-3.777, 0.0, -0.89], [-1.259, 0.0, -0.89], [-7.553, -7.553, 0.0], [-7.553, -5.036, 0.0], [-5.036, -7.553, 0.0], [-5.036, -5.036, 0.0], [-5.036, -2.518, 0.0], [-2.518, -7.553, 0.0], [-2.518, -5.036, 0.0], [-2.518, -2.518, 0.0], [-7.553, -2.518, 0.0], [-7.553, -6.294, 0.89], [-7.553, -3.777, 0.89], [-5.036, -6.294, 0.89], [-5.036, -3.777, 0.89], [-5.036, -1.259, 0.89], [-2.518, -6.294, 0.89], [-2.518, -3.777, 0.89], [-2.518, -1.259, 0.89], [-7.553, -1.259, 0.89], [-3.777, -1.259, 1.78], [-6.294, -6.294, 1.78], [-1.259, -1.259, 1.78], [-3.777, -6.294, 1.78], [-3.777, -3.777, 1.78], [-6.294, -1.259, 1.78], [-8.812, -6.294, 1.78], [-8.812, -3.777, 1.78], [-6.294, -3.777, 1.78], [-6.294, -7.553, 2.67], [-6.294, -5.036, 2.67], [-3.777, -7.553, 2.67], [-3.777, -5.036, 2.67], [-3.777, -2.518, 2.67], [-8.812, -7.553, 2.67], [-8.812, -5.036, 2.67], [-1.259, -2.518, 2.67], [-6.294, -2.518, 2.67], [-2.518, -2.518, 3.561], [-2.518, 0.0, 3.561], [-7.553, -2.518, 3.561], [-2.518, -7.553, 3.561], [-2.518, -5.036, 3.561], [-5.036, -2.518, 3.561], [-7.553, -7.553, 3.561], [-7.553, -5.036, 3.561], [-5.036, -5.036, 3.561], [-5.029, -3.777, 4.45], [-7.556, -6.298, 4.446], [-7.556, -1.257, 4.448], [-5.04, -1.26, 4.447], [-7.554, -3.778, 4.452], [-2.516, -6.294, 4.452], [-2.524, -3.775, 4.451], [-5.041, -6.295, 4.452], [-2.518, -1.259, 4.453], [-3.773, -3.781, 5.345], [-6.3, -1.26, 5.334], [-6.292, -3.775, 5.334], [-6.303, -6.294, 5.339], [-3.782, -1.257, 5.33], [-8.811, -6.298, 5.337], [-3.774, -6.308, 5.34], [-1.255, -1.257, 5.346], [-1.264, -3.766, 5.34], [-3.777, -2.511, 6.216], [-3.776, -5.057, 6.226], [-8.811, -7.559, 6.224], [-6.303, -5.033, 6.226], [-6.294, -7.547, 6.227], [-8.81, -5.027, 6.221], [-6.297, -2.525, 6.227], [-1.253, -2.509, 6.238], [-1.256, -0.01, 6.246], [-5.034, -2.53, 7.08], [-7.557, -7.538, 7.095], [-2.523, -2.503, 7.101], [-5.043, -5.05, 7.108], [-2.511, -5.039, 7.105], [-7.558, -5.013, 7.128], [-7.54, -0.023, 7.132], [-5.04, -7.549, 7.14], [-7.545, -2.518, 7.152], [-5.033, -1.26, 7.93], [-2.531, -3.742, 7.962], [-5.022, -3.823, 7.971], [-7.588, -6.237, 7.998], [-2.505, -6.342, 7.995], [-2.55, -1.246, 8.026], [-5.048, -6.296, 8.042], [-7.553, -3.763, 8.066], [-7.509, -1.281, 8.064], [-3.77, -3.784, 8.834], [-3.854, -1.249, 8.865], [-3.743, -6.302, 8.927], [-6.355, -6.3, 8.923], [-1.352, -3.773, 8.923], [-8.833, -6.287, 8.925], [-1.278, -1.261, 8.937], [-6.198, -3.769, 8.955], [-6.176, -1.264, 8.929], [-4.071, -2.538, 9.655], [-3.419, -5.022, 9.714], [-1.22, -2.528, 9.73], [-6.34, -5.025, 9.716], [-1.273, -0.013, 9.748], [-6.757, -7.549, 9.763], [-8.417, -7.542, 9.746], [-1.745, -5.024, 9.789], [-5.714, -2.523, 9.834], [-3.293, -2.514, 10.794], [-8.296, -2.564, 10.856], [-3.955, -5.003, 10.968], [-6.546, -4.992, 10.921], [-1.355, -0.054, 10.988], [-6.338, -7.525, 11.073], [-8.921, -7.564, 11.022], [-8.983, -4.933, 11.104], [-5.909, -2.486, 11.184], [-2.766, -3.952, 12.255], [-5.148, -6.156, 12.281], [-4.22, -1.562, 12.242], [-7.324, -1.411, 12.403], [-8.296, -6.24, 12.358], [-4.886, -3.168, 13.958], [-7.4, -4.764, 14.14], [-2.596, -5.988, 14.263], [-1.869, -0.044, 14.922], [-2.298, -2.93, 15.308], [-4.792, -0.2, 14.927], [-4.914, -5.116, 15.422], [-7.341, -0.492, 16.279], [-3.125, -0.615, 17.265], [-8.711, -5.608, 16.183], [-6.837, -2.689, 15.336], [-2.83, -2.953, 18.414], [-5.513, 0.443, 18.092], [-0.928, -1.374, 18.258], [-6.282, -5.486, 17.454], [-5.608, -2.524, 18.027], [-0.911, 1.623, 18.075], [-8.266, -3.906, 17.758], [-3.478, -0.607, 20.333], [-8.482, -4.657, 20.494], [-3.759, -3.724, 20.525], [-6.435, -0.099, 20.29], [-5.667, -5.185, 20.042], [-8.28, -1.682, 20.669], [-5.969, -2.624, 21.202], [-0.98, 1.151, 21.197], [-2.291, -2.662, 22.416], [-4.772, 1.082, 22.405], [-4.464, -1.549, 23.144], [-9.492, -5.268, 23.185], [-2.539, -0.01, 23.166], [-7.58, -3.7, 23.181], [-4.8, -4.574, 23.252], [-7.273, -0.711, 23.294], [-2.278, -2.668, 25.416], [-4.786, 1.089, 25.416], [-5.093, -1.919, 25.515], [-2.583, -5.671, 25.499], [-7.017, -3.44, 25.578], [-1.966, 0.317, 25.566], [-4.764, -4.517, 26.3], [-7.249, -0.762, 26.317]]}, "structure_relaxed_in_r2scan": {"lattice_angstrom": [[-7.553, 0.0, 0.0], [-2.518, -7.553, 0.0], [2.611, 2.202, 42.796]], "species": ["Zn", "Zn", "Zn", "Zn", "Y", "Zn", "Zn", "Y", "Y", "Zn", "Zn", "Y", "O", "O", "O", "O", "O", "O", "O", "O", "O", "C", "C", "C", "C", "C", "C", "C", "C", "C", "C", "C", "C", "C", "C", "C", "C", "C", "C", "C", "C", "C", "C", "C", "C", "C", "C", "C", "C", "C", "C", "C", "C", "C", "C", "C", "C", "C", "C", "C", "C", "C", "C", "C", "C", "C", "C", "C", "C", "C", "C", "C", "C", "C", "C", "C", "C", "C", "C", "C", "C", "C", "C", "C", "C", "C", "C", "C", "C", "C", "C", "C", "C", "C", "C", "C", "C", "C", "C", "C", "C", "C", "C", "C", "C", "C", "C", "C", "C", "C", "C", "C", "C", "C", "C", "C", "C", "C", "C", "C", "C", "C", "C", "C", "C", "C", "C", "C", "C", "C", "C", "C", "C", "C", "C", "C", "C", "C", "C", "C", "C", "C", "C", "C", "C", "C", "C", "C", "C", "C", "C", "C", "C", "C", "C", "C", "C", "C", "C", "C", "C", "C", "C", "C", "C", "C", "C", "C", "C", "C", "C", "C", "C", "C", "C", "C", "C", "C", "C", "C", "C", "C", "C", "C", "C", "C", "C", "C", "C", "C", "C", "C", "C", "C", "C", "C", "C", "C", "C", "C", "C", "C", "C", "C", "C", "C", "C", "C", "C", "C", "C", "C", "C", "C", "C", "C", "C", "C", "C", "C", "C", "C", "C", "C", "C", "C", "C", "C", "O", "O", "O", "O", "O", "O", "O", "O", "O", "Zn", "Y", "Zn", "Y", "Zn", "Zn", "Zn", "Zn", "Zn", "Y", "Y", "Zn", "Zn", "Zn", "Zn", "Zn", "Zn", "Zn", "Zn", "Zn", "Y", "Y", "Zn", "Y", "Y", "Zn", "Zn", "Zn", "Zn", "Zn", "Zn", "Zn", "Zn", "Zn", "Zn", "Zn", "Zn", "Y", "Y", "Y", "Y", "Zn", "Zn", "Zn", "Zn", "Zn", "Zn"], "cartesian_positions_angstrom": [[-3.413, -6.616, -15.338], [-5.919, -2.829, -15.18], [-5.662, -5.5, -14.56], [-6.212, -0.181, -14.55], [-3.416, -0.931, -14.664], [-3.699, -3.925, -14.484], [-0.634, -1.783, -14.523], [-8.442, -4.762, -14.544], [-3.582, -6.982, -12.31], [-6.593, -5.963, -12.306], [-1.477, -2.467, -12.246], [-5.772, -2.063, -11.946], [-2.534, -1.096, -11.16], [-7.423, -0.882, -11.148], [-5.032, -3.885, -11.039], [-5.108, -6.223, -10.991], [-2.583, -3.501, -10.961], [-7.512, -3.149, -10.956], [-2.452, -6.015, -10.863], [-7.55, -7.509, -10.536], [-7.549, -5.284, -10.53], [-7.539, -3.933, -9.906], [-2.525, -0.808, -9.808], [-5.034, -3.725, -9.805], [-2.521, -3.745, -9.781], [-7.519, -0.713, -9.774], [-5.046, -1.187, -9.749], [-5.064, -6.698, -9.722], [-7.563, -6.38, -9.682], [-2.499, -6.624, -9.666], [-8.797, -3.818, -8.983], [-6.297, -3.798, -8.973], [-1.25, -1.156, -8.978], [-3.78, -3.78, -8.958], [-3.784, -1.209, -8.926], [-6.295, -1.184, -8.91], [-3.788, -6.363, -8.868], [-6.294, -6.361, -8.848], [-8.81, -6.352, -8.818], [-1.251, -2.493, -8.11], [-6.321, -2.5, -8.071], [-3.756, -2.494, -8.057], [-3.786, -5.058, -8.043], [-6.277, -5.052, -8.029], [-8.82, -5.05, -8.023], [-3.796, -0.014, -7.937], [-1.268, -0.009, -7.939], [-6.275, -0.008, -7.918], [-7.564, -2.515, -7.171], [-2.508, -2.513, -7.164], [-5.034, -2.513, -7.165], [-2.522, -5.038, -7.136], [-5.033, -5.039, -7.135], [-7.551, -5.034, -7.136], [-2.524, -0.01, -7.077], [-0.004, -0.01, -7.074], [-5.033, -0.013, -7.061], [-2.515, -3.774, -6.257], [-5.039, -3.771, -6.258], [-7.554, -3.772, -6.26], [-7.555, -1.274, -6.228], [-2.514, -1.27, -6.226], [-5.035, -1.276, -6.22], [-7.548, -6.29, -6.216], [-5.035, -6.294, -6.217], [-2.519, -6.295, -6.217], [-3.779, -3.772, -5.358], [-8.809, -3.771, -5.357], [-6.297, -3.77, -5.354], [-1.257, -1.27, -5.339], [-3.775, -1.279, -5.337], [-3.777, -6.288, -5.334], [-8.81, -6.285, -5.335], [-6.295, -1.273, -5.337], [-6.293, -6.289, -5.333], [-1.259, -0.002, -4.45], [-3.776, -5.032, -4.453], [-3.776, -2.524, -4.449], [-1.259, -2.519, -4.451], [-3.776, -0.006, -4.451], [-8.813, -5.031, -4.453], [-6.296, -0.001, -4.451], [-6.293, -5.033, -4.454], [-6.295, -2.519, -4.449], [-2.518, -5.036, -3.561], [-2.518, -2.518, -3.561], [-7.553, -5.036, -3.561], [-7.553, -2.518, -3.561], [-7.553, 0.0, -3.561], [-5.036, -5.036, -3.561], [-5.036, -2.518, -3.561], [-5.036, 0.0, -3.561], [-2.518, 0.0, -3.561], [-2.518, -3.777, -2.67], [-2.518, -1.259, -2.67], [-7.553, -3.777, -2.67], [-7.553, -1.259, -2.67], [-2.518, -6.294, -2.67], [-5.036, -3.777, -2.67], [-5.036, -1.259, -2.67], [-7.553, -6.294, -2.67], [-5.036, -6.294, -2.67], [-8.812, -6.294, -1.78], [-1.259, -3.777, -1.78], [-6.294, -6.294, -1.78], [-6.294, -3.777, -1.78], [-6.294, -1.259, -1.78], [-3.777, -6.294, -1.78], [-3.777, -3.777, -1.78], [-3.777, -1.259, -1.78], [-1.259, -1.259, -1.78], [-8.812, -5.036, -0.89], [-1.259, -2.518, -0.89], [-6.294, -5.036, -0.89], [-6.294, -2.518, -0.89], [-6.294, 0.0, -0.89], [-3.777, -5.036, -0.89], [-3.777, -2.518, -0.89], [-3.777, 0.0, -0.89], [-1.259, 0.0, -0.89], [-7.553, -7.553, 0.0], [-7.553, -5.036, 0.0], [-5.036, -7.553, 0.0], [-5.036, -5.036, 0.0], [-5.036, -2.518, 0.0], [-2.518, -7.553, 0.0], [-2.518, -5.036, 0.0], [-2.518, -2.518, 0.0], [-7.553, -2.518, 0.0], [-7.553, -6.294, 0.89], [-7.553, -3.777, 0.89], [-5.036, -6.294, 0.89], [-5.036, -3.777, 0.89], [-5.036, -1.259, 0.89], [-2.518, -6.294, 0.89], [-2.518, -3.777, 0.89], [-2.518, -1.259, 0.89], [-7.553, -1.259, 0.89], [-3.777, -1.259, 1.78], [-6.294, -6.294, 1.78], [-1.259, -1.259, 1.78], [-3.777, -6.294, 1.78], [-3.777, -3.777, 1.78], [-6.294, -1.259, 1.78], [-8.812, -6.294, 1.78], [-8.812, -3.777, 1.78], [-6.294, -3.777, 1.78], [-6.294, -7.553, 2.67], [-6.294, -5.036, 2.67], [-3.777, -7.553, 2.67], [-3.777, -5.036, 2.67], [-3.777, -2.518, 2.67], [-8.812, -7.553, 2.67], [-8.812, -5.036, 2.67], [-1.259, -2.518, 2.67], [-6.294, -2.518, 2.67], [-2.518, -2.518, 3.561], [-2.518, 0.0, 3.561], [-7.553, -2.518, 3.561], [-2.518, -7.553, 3.561], [-2.518, -5.036, 3.561], [-5.036, -2.518, 3.561], [-7.553, -7.553, 3.561], [-7.553, -5.036, 3.561], [-5.036, -5.036, 3.561], [-5.035, -3.777, 4.451], [-7.552, -6.296, 4.451], [-7.552, -1.259, 4.453], [-5.035, -1.259, 4.451], [-7.553, -3.777, 4.452], [-2.518, -6.297, 4.453], [-2.515, -3.777, 4.449], [-5.032, -6.295, 4.452], [-2.515, -1.259, 4.451], [-3.773, -3.785, 5.336], [-6.295, -1.264, 5.34], [-6.296, -3.778, 5.342], [-6.293, -6.292, 5.34], [-3.775, -1.258, 5.336], [-8.812, -6.294, 5.34], [-3.774, -6.301, 5.348], [-1.257, -1.262, 5.347], [-1.26, -3.772, 5.346], [-3.78, -2.521, 6.216], [-3.775, -5.05, 6.232], [-8.815, -7.557, 6.223], [-6.298, -5.037, 6.23], [-6.299, -7.545, 6.23], [-8.811, -5.028, 6.233], [-6.3, -2.528, 6.234], [-1.252, -2.51, 6.244], [-1.255, -0.012, 6.245], [-5.038, -2.534, 7.096], [-7.565, -7.54, 7.102], [-2.523, -2.505, 7.112], [-5.043, -5.062, 7.116], [-2.516, -5.045, 7.118], [-7.551, -5.018, 7.131], [-7.541, -0.027, 7.133], [-5.041, -7.557, 7.14], [-7.547, -2.524, 7.162], [-5.031, -1.262, 7.947], [-2.533, -3.745, 7.972], [-5.023, -3.831, 7.978], [-7.579, -6.244, 7.998], [-2.512, -6.35, 8.002], [-2.545, -1.25, 8.039], [-5.048, -6.311, 8.046], [-7.548, -3.77, 8.063], [-7.511, -1.279, 8.067], [-3.772, -3.788, 8.852], [-3.847, -1.256, 8.891], [-3.747, -6.313, 8.935], [-6.354, -6.291, 8.932], [-1.338, -3.782, 8.924], [-8.826, -6.29, 8.924], [-1.271, -1.26, 8.95], [-6.215, -3.767, 8.957], [-6.184, -1.274, 8.94], [-4.066, -2.543, 9.695], [-3.429, -5.039, 9.728], [-1.207, -2.536, 9.73], [-6.338, -5.022, 9.742], [-1.268, -0.014, 9.772], [-6.737, -7.545, 9.772], [-8.423, -7.547, 9.74], [-1.719, -5.031, 9.802], [-5.729, -2.523, 9.84], [-3.342, -2.543, 10.855], [-8.299, -2.588, 10.856], [-3.948, -5.036, 10.98], [-6.508, -4.995, 10.95], [-1.348, -0.068, 11.031], [-6.367, -7.535, 11.083], [-8.902, -7.557, 11.007], [-8.975, -4.949, 11.109], [-5.932, -2.488, 11.179], [-2.771, -4.048, 12.325], [-5.139, -6.19, 12.319], [-4.219, -1.598, 12.331], [-7.371, -1.355, 12.37], [-8.269, -6.27, 12.398], [-5.206, -3.142, 14.037], [-7.413, -4.734, 14.228], [-2.579, -5.995, 14.32], [-1.821, -0.144, 14.872], [-2.572, -3.028, 15.186], [-4.832, -0.162, 14.971], [-5.032, -5.17, 15.576], [-7.389, -0.462, 16.397], [-2.953, -0.589, 17.218], [-8.705, -5.52, 16.326], [-7.198, -2.487, 15.193], [-2.668, -2.946, 18.253], [-5.566, 0.312, 18.035], [-0.744, -1.303, 18.541], [-6.328, -5.512, 17.763], [-5.468, -2.603, 17.95], [-0.906, 1.684, 18.127], [-8.034, -3.544, 17.389], [-3.368, -0.583, 20.268], [-8.334, -4.458, 20.209], [-3.641, -3.642, 20.427], [-6.31, -0.012, 20.328], [-5.563, -5.187, 20.338], [-8.227, -1.526, 20.941], [-5.82, -2.488, 21.164], [-0.795, 1.268, 21.198], [-2.267, -2.669, 22.424], [-4.656, 1.222, 22.288], [-4.337, -1.398, 23.132], [-9.319, -5.152, 23.106], [-2.374, 0.074, 23.07], [-7.435, -3.566, 23.031], [-4.649, -4.46, 23.288], [-7.106, -0.579, 23.401], [-2.161, -2.571, 25.424], [-4.646, 1.173, 25.414], [-4.962, -1.806, 25.483], [-2.417, -5.562, 25.435], [-6.901, -3.356, 25.473], [-1.84, 0.409, 25.5], [-4.66, -4.439, 26.269], [-7.137, -0.692, 26.314]]}}], "notes_on_the_results": {"notes": ["the search could add or remove atoms at the chemical potentials given, as if from a reservoir, and the interface energy includes what that gained; had the two crystals been their only source, with pure elements left over, the same cells would give −2.89 J/m², or less if those elements reacted in turn"]}, "run_times": ["structure search with the learned potential PET-MAD (284 atoms): 3,174 s on 16 vCPUs (AMD EPYC).", "r²SCAN relaxation in our DFT code (284 atoms): 521 s on 16 vCPUs (AMD EPYC).", "r²SCAN single point in our DFT code (284 atoms): 2,531 s on 16 vCPUs (AMD EPYC)."]}